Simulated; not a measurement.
{"film": "amorphous InGaZnO₄ (cooled at 270 K/ps)", "atoms_in_a_cell": {"In": 24, "Ga": 24, "Zn": 24, "O": 96}, "method": "Plane-wave PAW calculations in our DFT code, on periodic amorphous cells of about 72 metal atoms, which a learned potential quenched and r²SCAN relaxed. The other methods are single points there, and the nuclei are at rest. DD-PBE0 has 1/ε∞ of exact exchange, and HISS is a double range-separated hybrid. DD-RSH-CAM has Thomas and Fermi's range here, counting the d shells, which isn't fitted to ε(q) as the published method's is. In the gaps that share is 0.279 and that range 1.28 Å⁻¹, while for ε∞ DD-PBE0's share is 1.11 over r²SCAN's ε∞ of the cell. The structures are from the one k-point (¼, ¼, ¼), and the levels and masses from a 2×2×2 mesh that includes Γ. Permittivities are by perturbation theory, with the field on a shifted 2×2×2 mesh. The middle of the smooth cutoff is at 540 eV, or 510 in the hybrids and 570 in TASK, and the ageing's trials were at 330.", "film's_making": "The film is modelled by 8 cubic, periodic and stoichiometric cells of 168 atoms, with no surface and no hydrogen of their own. A learned potential cooled each from a melt, at 270 K/ps from 1,900 to 700 K, at no pressure. r²SCAN relaxed the cells to zero pressure, though a cube keeps a shear stress of about 1 GPa, and aged them: it put a vacancy (neutral, and +2) or a proton at each O, or a hydride beside each metal atom, relaxed, undid that and relaxed again, and kept any form that was over 0.04 eV lower with no O–O or metal–metal bond. A wider search can still find lower ones. A sputtered or ALD film isn't made so, and its structure may differ.", "definitions": "The gap is from the highest filled level to the lowest empty one. The former is a localised tail state, so it isn't a Tauc gap. An edge's zero is the electrostatic potential within 0.5 Å of the O nuclei, less the free atom's, as a mean. It depends on the PAW datasets, so only changes between films in one method mean anything. Those aren't band offsets, since the zero moves with O's neighbours, as a core level does. The mass is the mean of three at the conduction band's minimum, with no carriers. The ions' part is harmonic and at fixed strain, and one soft mode can raise it greatly, so a film's is its cells' median. A metal atom is bonded to each O within 2.65 Å for In, 2.4 for Ga and 2.5 for Zn. The number of atoms that a state is spread over is the inverse of the sum of their shares' squares. Bragg strength is the mean of the three largest |⟨exp(ik·r)⟩|², and crystal-like atoms are counted by Steinhardt's q₆, each for the more ordered of the cations and the anions. A cell that passed 0.35 or 25% was dropped.", "known_errors": "In one cell of InGaZnO₄, Γ alone gave gaps within 0.05 eV (1.1%) of this mesh's in r²SCAN, TASK, HSE06, PBE0, DD-RSH-CAM and G₀W₀, and finer meshes raised r²SCAN's ε∞ by 0.4%. G₀W₀'s gap there, at Γ, was 21% wider from HSE06 than from r²SCAN. Before any ageing, eight cells of InGaZnO₄ that were three times as large had mean gaps at Γ 11 ± 4% narrower in r²SCAN and 7 ± 2% in HSE06 than eight of this size (with standard errors). So the gap isn't converged in size, probably since a larger cell holds a deeper tail state. In r²SCAN those cells were 1.3 ± 0.8% denser, and their mean bonds 0.1 to 0.2% longer. For ten cells drawn at random across the films, r²SCAN in VASP (at 600 eV, with its own PAW datasets) gave gaps at Γ 1.2 to 2.7% narrower than our DFT code's, and pressures of 0.8 to 1.1 GPa, which our DFT code's stiffnesses turn into 0.8 to 1.2% more volume. With harder datasets, at 750 eV and Γ alone, one of them had −0.6 GPa.", "lab_check": "Against measured films, r²SCAN's densities of InGaZnO₄, In₂O₃ and Ga₂O₃ were 2.3% off and the peaks of six bond lengths 0.9% (root mean squares), within our bars of 5 and 2%. Ten measured gaps, of eight compositions from In:Ga:Zn 1:0:1 to Ga₂O₃, were compared with the nearest of ours. On average HSE06's were 21% too narrow, which misses our bar of 15%, r²SCAN's 56%, TASK's 25% and those of G₀W₀ on r²SCAN 6%, while HISS's were 8% too wide, DD-PBE0's 9% and DD-RSH-CAM's 34%. A measured gap is an extrapolated onset, which leaves out the tail states that set these. HSE06's changes with composition were off by 18% of the measured changes (0.14 eV), within our bar of 50%. With no bar set, for InGaZnO₄ and Ga₂O₃ the root of DD-PBE0's ε∞ was 3 to 5% under the refractive index at 620 to 980 nm, and that ε∞ with the ions' part was 1 and 10% over the static permittivity. The masses and edges weren't checked.", "cell": 2, "structure_in_r²SCAN": {"cube's_side_Å": 13.0541, "positions_Å": ["In 4.695 6.830 0.412", "In 1.593 2.486 2.811", "In 11.938 9.316 4.049", "In 9.111 10.129 1.375", "In 4.952 8.768 8.044", "In 4.496 7.643 5.124", "In 7.102 0.002 4.163", "In 2.393 12.735 10.421", "In 3.644 9.910 12.436", "In 11.856 11.811 12.560", "In 0.638 1.890 12.128", "In 12.400 4.780 3.809", "In 7.251 6.394 7.858", "In 12.494 4.741 7.319", "In 10.042 1.643 11.360", "In 2.526 12.655 1.021", "In 10.007 6.511 5.146", "In 0.220 4.766 12.944", "In 3.443 3.982 11.132", "In 5.578 11.085 1.906", "In 4.721 1.673 9.174", "In 1.721 9.772 9.464", "In 9.968 1.575 4.171", "In 2.561 2.980 6.064", "Ga 7.894 3.226 6.214", "Ga 8.067 9.687 9.509", "Ga 12.806 8.340 11.971", "Ga 2.010 5.863 2.784", "Ga 1.222 2.132 8.655", "Ga 6.755 2.674 11.621", "Ga 11.653 4.093 9.975", "Ga 6.753 9.225 12.233", "Ga 1.236 7.251 5.840", "Ga 6.700 9.711 4.932", "Ga 9.673 7.959 11.987", "Ga 10.364 1.850 7.786", "Ga 5.520 1.185 6.447", "Ga 6.643 6.444 3.467", "Ga 0.436 10.184 1.566", "Ga 5.547 11.399 9.825", "Ga 8.485 3.675 9.507", "Ga 11.239 9.796 9.662", "Ga 11.290 2.676 1.295", "Ga 9.484 10.887 4.719", "Ga 12.075 12.901 9.446", "Ga 3.191 8.877 2.191", "Ga 12.614 12.790 2.680", "Ga 9.497 4.604 12.688", "Zn 9.142 4.229 3.136", "Zn 5.156 0.138 12.332", "Zn 12.122 9.682 6.779", "Zn 13.030 1.627 5.441", "Zn 9.398 6.688 1.972", "Zn 3.746 3.431 0.964", "Zn 5.071 4.996 6.344", "Zn 6.727 4.606 1.002", "Zn 1.800 11.998 4.138", "Zn 4.121 0.713 3.402", "Zn 4.387 11.422 6.473", "Zn 12.928 7.243 9.068", "Zn 10.800 12.545 6.547", "Zn 1.144 12.387 7.161", "Zn 12.310 7.003 1.727", "Zn 2.873 7.208 10.597", "Zn 2.308 9.674 5.431", "Zn 4.581 3.890 3.595", "Zn 9.360 8.781 6.920", "Zn 7.307 6.054 11.319", "Zn 9.450 0.356 1.384", "Zn 2.461 5.426 8.024", "Zn 6.640 1.714 1.722", "Zn 7.914 12.949 8.459", "O 8.445 6.133 3.736", "O 3.646 2.316 4.384", "O 8.964 3.126 7.804", "O 8.027 2.059 10.401", "O 3.334 7.857 12.280", "O 11.207 1.454 5.953", "O 9.055 3.372 4.830", "O 12.577 9.867 12.994", "O 5.218 9.655 6.029", "O 1.319 1.299 6.909", "O 10.016 9.979 3.211", "O 4.350 11.827 0.265", "O 1.270 3.763 7.804", "O 11.086 0.666 2.556", "O 7.563 4.194 12.285", "O 11.160 8.519 11.021", "O 3.256 8.446 9.159", "O 11.750 3.032 8.379", "O 11.166 10.931 5.576", "O 9.667 8.207 0.776", "O 2.939 5.479 9.844", "O 2.753 2.131 9.779", "O 2.207 10.063 1.168", "O 9.109 12.666 4.651", "O 6.428 1.377 12.848", "O 0.452 8.966 5.538", "O 3.101 1.597 1.675", "O 11.880 0.748 12.009", "O 6.908 10.934 3.570", "O 5.224 12.782 5.371", "O 6.176 0.636 8.121", "O 6.814 4.541 6.804", "O 13.003 8.612 2.436", "O 1.928 11.674 8.727", "O 7.398 11.422 9.541", "O 10.575 0.917 9.504", "O 6.314 7.444 12.152", "O 12.667 6.795 12.891", "O 10.003 11.787 0.505", "O 8.787 4.900 1.383", "O 10.886 8.343 5.648", "O 11.743 11.368 10.472", "O 0.727 3.267 4.619", "O 12.317 12.241 7.741", "O 6.278 6.341 1.704", "O 6.974 8.433 8.747", "O 0.318 12.210 1.054", "O 9.281 0.367 7.324", "O 11.040 6.449 3.136", "O 4.628 12.922 10.461", "O 11.821 5.690 9.121", "O 6.325 8.098 4.155", "O 4.755 9.224 1.224", "O 0.747 6.465 7.430", "O 12.973 3.635 11.115", "O 0.049 11.080 3.322", "O 9.713 9.709 8.644", "O 3.218 4.939 6.325", "O 8.941 6.914 6.879", "O 4.698 10.859 8.332", "O 11.458 5.098 5.629", "O 0.740 0.648 3.806", "O 0.512 0.885 9.848", "O 0.401 5.301 1.973", "O 1.071 6.208 4.350", "O 7.200 10.308 0.637", "O 4.568 4.785 12.814", "O 2.860 4.249 2.608", "O 3.092 7.045 1.955", "O 0.082 2.406 1.162", "O 7.532 5.226 9.575", "O 3.226 12.086 2.908", "O 9.767 2.016 0.330", "O 2.851 7.985 6.331", "O 0.895 8.049 10.554", "O 5.774 0.125 2.507", "O 9.248 6.229 11.802", "O 2.180 0.542 12.255", "O 11.226 4.258 0.232", "O 8.410 9.177 11.290", "O 3.375 9.073 3.948", "O 5.212 5.609 4.356", "O 6.925 1.823 5.476", "O 5.477 10.158 11.237", "O 2.204 10.780 11.251", "O 10.972 3.324 3.017", "O 4.241 2.251 7.202", "O 9.988 3.754 10.734", "O 12.634 9.224 8.560", "O 8.298 1.236 2.682", "O 5.670 3.340 2.045", "O 5.377 6.923 7.057", "O 5.266 3.025 10.614", "O 8.295 9.990 5.811", "O 2.387 11.521 5.904", "O 2.038 3.613 12.653"], "greatest_shear_stress_from_being_held_cubic_GPa": 1.1}, "network_in_r²SCAN": {"percent_of_atoms_by_their_number_of_bonds": {"In": {"4": 4, "5": 46, "6": 50}, "Ga": {"4": 83, "5": 17}, "Zn": {"3": 8, "4": 79, "5": 12}, "O": {"3": 58, "4": 42}}, "bonds'_quartiles_Å": {"In–O": [2.101, 2.156, 2.236], "Ga–O": [1.837, 1.86, 1.889], "Zn–O": [1.923, 1.975, 2.036]}, "percent_of_linked_polyhedra_that_share": {"a corner": 81, "an edge": 19, "a face": 0}, "radius_of_a_cell's_widest_void_to_the_nuclei_Å": 2.6, "Bragg_strength": 0.14, "percent_of_crystal-like_atoms": 1, "mean_Bader_charges_e": {"In": 1.95, "Ga": 1.94, "Zn": 1.31, "O": -1.3}}, "edge_states_in_HSE06": {"highest_filled": {"atoms_that_it_is_spread_over": 17, "percent_on": {"In": 2, "Ga": 1, "Zn": 10, "O": 87}}, "lowest_empty": {"atoms_that_it_is_spread_over": 150, "percent_on": {"In": 22, "Ga": 12, "Zn": 15, "O": 51}}}, "warnings_on_these_values": ["permittivities: soft_polar_mode"], "values": {"gap, in eV": {"r²SCAN": 1.41, "TASK": 2.41, "HSE06": 2.52, "HISS": 3.42, "DD-PBE0": 3.5, "DD-RSH-CAM": 4.28, "G₀W₀ on r²SCAN": 2.95}, "valence edge against a reference at the O atoms, in eV": {"r²SCAN": -10.17, "TASK": -10.67, "HSE06": -10.99, "HISS": -12.0, "DD-PBE0": -11.62, "DD-RSH-CAM": -12.43}, "conduction edge against a reference at the O atoms, in eV": {"r²SCAN": -8.76, "TASK": -8.26, "HSE06": -8.47, "HISS": -8.58, "DD-PBE0": -8.11, "DD-RSH-CAM": -8.15}, "electron's effective mass, in m₀": {"r²SCAN": 0.244, "TASK": 0.302, "HSE06": 0.27}, "optical permittivity ε∞": {"r²SCAN": 3.92, "DD-PBE0": 3.5}, "ions' part of the static permittivity": {"r²SCAN": 7.9}, "density, in g/cm³": {"r²SCAN": 5.62}, "mean In–O bond, in Å": {"r²SCAN": 2.178}, "mean Ga–O bond, in Å": {"r²SCAN": 1.875}, "mean Zn–O bond, in Å": {"r²SCAN": 1.994}, "mean number of bonds of In": {"r²SCAN": 5.46}, "mean number of bonds of Ga": {"r²SCAN": 4.17}, "mean number of bonds of Zn": {"r²SCAN": 4.04}, "mean number of bonds of O": {"r²SCAN": 3.42}}, "ageing_in_r²SCAN": {"trials": 487, "of_which_lowered_the_cell": 8, "lower_forms_taken": 5, "each_cell's_fall_in_energy_eV": [1.49], "like_trials_afterwards_at_random_sites": 24, "falls_of_over_0.04_eV_in_those": []}, "note_on_the_runs": "A run of the ageing, or of its test, holds dozens to hundreds of relaxations, of which only the longest gives the steps and atoms below. A figure in a warning there is one run's.", "run_times": ["anneals by molecular dynamics, and relaxations with a learned potential, and not DFT, 2 runs (168 atoms): 137 to 301 s each on one shared H100.", "r²SCAN relaxation of the atoms and the volume, in our DFT code, 2 runs (168 atoms): 10 to 17 s each on one H200.", "r²SCAN relaxations that age the cell, in our DFT code, 2 runs (169 atoms): 920 to 1,214 s each on one H200.", "permittivities by perturbation theory, in r²SCAN and then DD-PBE0, in our DFT code (168 atoms): 183 s on one H200.", "single points in r²SCAN, TASK, HSE06, HISS, DD-PBE0, DD-RSH-CAM, with the search for lower states, in our DFT code (168 atoms): 208 s on one H200.", "G₀W₀ on r²SCAN, in our DFT code (168 atoms): 39 s on one H200.", "effective masses by perturbation theory, in r²SCAN, TASK and HSE06, in our DFT code (168 atoms): 26 s on one H200.", "r²SCAN relaxations that test the cell's ageing, in our DFT code (167 atoms): 117 s on one H200."]}